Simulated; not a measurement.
{"formula": "MnRu2", "space_group": "Cmcm", "property": "relaxed structure and formation energy", "method": {"name": "r²SCAN", "program": "dft", "known_error": "On magnetic metals in our tests, it missed measured formation enthalpies by 0.08 eV per atom and volumes by 2% on average. Its competing phases and elements may have used any of our builds. Put on one zero, their energies agreed within 0.13 meV per atom in nine of ten, but about one magnetic run in fifty ended in another state."}, "notes": ["A learned potential took the relaxation's first steps, and DFT finished it. No distortion of lower symmetry was looked for, except any that an order of spins or orbitals brings, so the crystal may be unstable against one.", "The hull is built from a list of measured and predicted phases of these elements, in the same method. Most of those were relaxed by a learned potential and then loosely by DFT, which in a few left the potential's cell as it was.", "In our tests the cohesive energies of 22 transition metals missed by 0.4 eV per atom on average, and a compound carries its elements' errors in proportion.", "The states at the Fermi level are averaged over about 0.1 eV.", "A label such as Ru1 counts that element's sites, in the structure's order.", "The formation energy is relative to antiferromagnetic δ-Mn (lower in r²SCAN than its usual form) and hcp Ru.", "Our list of phases has no other structure of this formula, so none was compared.", "r²SCAN can give a metal moments that are too large, or that the real one lacks, and can choose the wrong order.", "r²SCAN's large moments on Mn made several metals' volumes over 5% too large in our tests."], "structure": {"cell": {"a": 2.737, "b": 13.789, "c": 4.274}, "sites": [["Mn", "4c", 0, 0.0581, 0.25], ["Ru", "4c", 0, 0.3898, 0.25], ["Ru", "4c", 0, 0.7243, 0.25]], "relaxed_in": "r²SCAN", "before_relaxation": {"source": "a calculated one from the Alexandria database", "space_group": "Cmcm", "cell": {"a": 2.681, "b": 13.733, "c": 4.206}, "sites": [["Mn", "4c", 0, 0.0536, 0.25], ["Ru", "4c", 0, 0.3969, 0.25], ["Ru", "4c", 0, 0.719, 0.25]]}}, "values": {"formation_energy_eV_per_atom": -0.047, "energy_above_hull_meV_per_atom": 35, "cohesive_energy_eV_per_atom": 5.32, "band_gap_eV": 0.0, "states_at_fermi_level_per_eV_per_atom": 0.82, "unenhanced_sommerfeld_coefficient_mJ_per_K2_per_mol_of_atoms": 1.94, "density_g_per_cm3": 10.58, "volume_Å3_per_atom": 13.44, "magnetic_order": "antiferromagnetic", "kind_of_order_is_decided_in_this_method": true, "net_moment_μB_per_formula_unit": 0.0, "dimensions_of_bonding": 3, "is_polar": false, "nearest_neighbours_Å": {"Ru–Ru": 2.63, "Mn–Ru": 2.64}, "neighbours": {"Mn": "8 Ru (4 at 2.64, 2 at 2.67 and 2 at 2.69 Å) and 4 Mn (2 at 2.67 and 2 at 2.74 Å) [anticuboctahedron]", "Ru1": "6 Mn (4 at 2.64 and 2 at 2.69 Å) and 6 Ru (2 at 2.65, 2 at 2.66 and 2 at 2.74 Å) [anticuboctahedron]", "Ru2": "10 Ru at 2.63 to 2.74 Å and 2 Mn at 2.67 Å [anticuboctahedron]"}, "lowest_mixture_of_other_formulas": [{"formula": "MnRu", "space_group": "Pm-3m", "share_of_atoms": 0.667, "formation_energy_eV_per_atom": -0.122, "structure_is_by_analogy": true}, {"formula": "Ru", "share_of_atoms": 0.333}], "energy_above_that_mixture_meV_per_atom": 35}, "notes_on_the_results": {"notes": ["The relaxed crystal is itself among the listed phases, one from Alexandria."]}, "run_times": {"relaxation_and_ground_state": ["The learned potential PET-OMat, first guess at the structure, which DFT may not use (6 atoms): 12 s on 4 vCPUs (AMD EPYC).", "r²SCAN single point, 2 runs (6 atoms, spin-polarised): 19 s (120 k-points) and 34 s (400 k-points, light settings) on 4 vCPUs (AMD EPYC).", "r²SCAN relaxation, 4 runs (spin-polarised): from 15 s (6 atoms, 480 k-points, 8 steps) to 21 s (12 atoms, 225 k-points, 8 steps) on 16 vCPUs (AMD EPYC), summing to 72 s.", "r²SCAN single point, 8 runs (spin-polarised): from 11 s (6 atoms, 400 k-points, light settings) to 29 s (6 atoms, 1,080 k-points) on 4 vCPUs (AMD EPYC), summing to 2.2 min.", "r²SCAN single point, 8 runs (spin-polarised): from 8 s (12 atoms, 240 k-points, light settings) to 22 s (12 atoms, 540 k-points) on 16 vCPUs (AMD EPYC), summing to 1.8 min.", "r²SCAN single point with band energies (12 atoms, 540 k-points, bands at 374 k-points, spin-polarised): 41 s on 16 vCPUs (AMD EPYC).", "Together these used 72 vCPU-minutes."]}}